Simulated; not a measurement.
{"material": "A stack of MoSe₂, WSe₂ and MoSe₂, from the bottom, stacked as AbA BcB CaC", "series": ["A stack of MoSe₂, WSe₂ and MoSe₂, from the bottom: the stacking changes"], "method": "Plane-wave PAW DFT in VASP, with static nuclei and a dipole correction, for a free-standing stack. It's relaxed in r²SCAN+rVV10 at 380 eV and 12×12 k-points, and again in each of rev-vdW-DF2, optB86b-vdW and LDA, on that method's own lattice. The layers are strained to one lattice, at which their tensions cancel, so there is no moiré. HSE06-D3(BJ) gives single points on the r²SCAN+rVV10 structures, at 350 eV and 9×9 k-points. Levels are generalised Kohn–Sham ones, on the mesh and the lines of symmetry, or for HSE06 on its mesh and at the main method's edges and valleys. Spin–orbit coupling is left out unless it's named, and starts with spin were tried in r²SCAN+rVV10. Each layer's type of structure is assumed, and it may never have been made in that form. The stacking is chosen, and keeps its threefold symmetry. It needn't be the lowest. The FFT grids are set by hand, so that compared runs share them, and VASP warns wherever one is under its accurate size.", "definitions": "A stacking's letters are its planes' sites from the bottom, with capitals for the anions and a space between layers. Two layers are parallel if the sites run the same way from the first plane of each to its second. The binding energy is against the layers alone on the same lattice, per area of one interface, and a spacing is between the facing planes of atoms. The potential's step is the electrostatic potential in the vacuum above less that below, and so is positive where the dipole points up. An electron's vacuum level is that much higher below than above. The polarisation is the dipole per area, which is ε₀ times the step. The moved electrons are those that cross the middle of a gap as the layers are put together.", "known_errors": ["Against measurements, r²SCAN+rVV10's mean absolute error, as a share of their mean, is 16% for the steps of BN's and four dichalcogenides' parallel stacks of 2 to 6 layers (chiefly Wang et al., arXiv:2108.07659, and Cao et al., arXiv:2407.20303; 14 values, mostly too low; 18% in changes between like cases, with 13 of 16 the right way; mark met); 0.3% for hexagonal layers' lattice constants, against their bulk crystals' (11 values, mostly too high; 2.2% in changes between like cases, with 53 of 53 the right way; mark met); 1.6% for the distances between layers' middles, against their bulk crystals' (13 values, mostly too high; 3.4% in changes between like cases, with 67 of 67 the right way; mark met). The marks are our own, and were set beforehand.", "r²SCAN+rVV10's steps are 10% off measured ones in bilayers and 20% in thicker stacks, for BN and dichalcogenides. It puts MoS₂'s above those of WS₂, MoSe₂ and WSe₂, where the one study of all four puts it lowest.", "The LDA has no long-range dispersion. Its binding energies in an early sample of bilayers differ from r²SCAN+rVV10's by 34% (144 cases, mostly below, and 50% at worst).", "Band edges and gaps weren't checked against measurements. These methods' gaps, HSE06's included, are usually under a free layer's quasiparticle gap."], "layers": [{"layer": "MoSe₂", "structure": "trigonal prismatic (H)", "r²SCAN+rVV10": {"own_lattice_constant_A": 3.302, "strain_percent": 0.01, "size_of_its_own_step_V": 0.0}}, {"layer": "WSe₂", "structure": "trigonal prismatic (H)", "r²SCAN+rVV10": {"own_lattice_constant_A": 3.303, "strain_percent": -0.02, "size_of_its_own_step_V": 0.0}}], "each_layer_against_the_one_below": ["parallel", "parallel"], "lattice_constant_A": {"r²SCAN+rVV10": 3.303, "rev-vdW-DF2": 3.296, "optB86b-vdW": 3.293, "LDA": 3.247}, "binding_energy_meV_per_A2": {"r²SCAN+rVV10": 21.53, "LDA": 12.66}, "spacings_from_the_bottom_A": {"r²SCAN+rVV10": [3.269, 3.264], "rev-vdW-DF2": [3.174, 3.168], "optB86b-vdW": [3.185, 3.179], "LDA": [3.067, 3.057]}, "potential's_step_mV": {"r²SCAN+rVV10": -96.2, "rev-vdW-DF2": -107.4, "optB86b-vdW": -102.3, "LDA": -134.8, "HSE06-D3(BJ)": -91.4}, "methods_agree_on_its_sign": "yes", "polarisation_pC_per_m": {"r²SCAN+rVV10": -0.852, "rev-vdW-DF2": -0.951, "optB86b-vdW": -0.906, "LDA": -1.194, "HSE06-D3(BJ)": -0.809}, "electrons_moved_up_across_each_gap_1e12_per_cm2": {"r²SCAN+rVV10": [0.31, 2.57]}, "gap_eV": {"r²SCAN+rVV10": 1.145, "rev-vdW-DF2": 1.036, "rev-vdW-DF2 with spin–orbit coupling": 0.936, "optB86b-vdW": 1.061, "LDA": 0.966, "HSE06": 1.521}, "valence_and_conduction_edges_against_the_vacuum_above_eV": {"r²SCAN+rVV10": [-5.241, -4.096], "rev-vdW-DF2": [-5.252, -4.216], "rev-vdW-DF2 with spin–orbit coupling": [-5.19, -4.253], "optB86b-vdW": [-5.214, -4.153], "LDA": [-5.238, -4.271], "HSE06": [-5.42, -3.899]}, "their_places": {"r²SCAN+rVV10": ["Γ, with 14%, 64% and 22% on the layers from the bottom", "K, with 100%, 0% and 0% on the layers from the bottom"], "rev-vdW-DF2 with spin–orbit coupling": ["K, with 1%, 99% and 0% on the layers from the bottom", "0.56 of the way from Γ to K, with 48%, 34% and 17% on the layers from the bottom"], "HSE06": ["Γ, with 14%, 65% and 20% on the layers from the bottom", "K, with 100%, 0% and 0% on the layers from the bottom"]}, "r²SCAN+rVV10_structure": {"cell_A": [[2.8601, -1.6513, 0.0], [2.8601, 1.6513, 0.0], [0.0, 0.0, 31.0]], "fractional_positions": {"Se": "0.0000 0.0000 0.2336; 0.0000 0.0000 0.3408; 0.3333 0.3333 0.4463; 0.3333 0.3333 0.5539; 0.6667 0.6667 0.6592; 0.6667 0.6667 0.7663", "Mo": "0.3333 0.3333 0.2872; 0.0000 0.0000 0.7127", "W": "0.6667 0.6667 0.5000"}}, "run_times": ["r²SCAN+rVV10 relaxation in VASP, 8 runs (3 atoms): 31 to 112 s each on 8 vCPUs (AMD EPYC).", "r²SCAN+rVV10 relaxation in VASP, 5 runs (3 to 9 atoms): 89 to 382 s each on 16 vCPUs (AMD EPYC, Intel Xeon).", "r²SCAN+rVV10 single point and bands in VASP (9 atoms): 189 s on 16 vCPUs (Intel Xeon).", "rev-vdW-DF2 relaxation in VASP, 11 runs (3 to 9 atoms): 29 to 314 s each on 8 vCPUs (AMD EPYC).", "rev-vdW-DF2 single point and bands in VASP (9 atoms): 103 s on 16 vCPUs (AMD EPYC).", "rev-vdW-DF2 single point and bands with spin–orbit coupling in VASP (9 atoms): 498 s on 32 vCPUs (Intel Xeon).", "optB86b-vdW relaxation in VASP, 11 runs (3 to 9 atoms): 61 to 317 s each on 8 vCPUs (AMD EPYC, Intel Xeon).", "optB86b-vdW single point and bands in VASP (9 atoms): 113 s on 16 vCPUs (Intel Xeon).", "LDA relaxation in VASP, 11 runs (3 to 9 atoms): 29 to 236 s each on 8 vCPUs (AMD EPYC).", "LDA single point and bands in VASP (9 atoms): 142 s on 16 vCPUs (AMD EPYC).", "r²SCAN+rVV10 single points with spin in VASP (9 atoms): 503 s on 16 vCPUs (Intel Xeon).", "r²SCAN+rVV10 single points of the layers, together and alone, in VASP (9 atoms): 323 s on 16 vCPUs (AMD EPYC).", "HSE06-D3(BJ) single point in VASP (9 atoms): 1,990 s on 32 vCPUs (AMD EPYC)."]}